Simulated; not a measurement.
{"formula": "Ca2PtZn", "space_group": "P2_1/m", "property": "optical response and colour of a metal", "method": {"name": "r²SCAN", "program": "dft", "known_error": "In our tests on 21 metals, its reflectance near 633 nm missed the measured one by 4 percentage points in the median, but by 19 to 28 in copper, TiN and AuAl₂, and in an earlier test by 38 in VN."}, "notes": ["The spectrum is that of independent particles, without local fields or spin–orbit coupling. The free electrons' damping isn't calculated, but taken as 0.1 eV. The transitions between bands are smeared by 0.1 eV, and their lifetimes, which would smooth peaks and dips, are left out.", "A reflectance is a flat surface's at normal incidence, and the colour is that of its mirror reflection in daylight. They and ε are means over polarisations. The film is free-standing and has that mean ε, and the sunlight is AM1.5G. The sphere is far smaller than the wavelength, and a value for a range is a mean over photon energy.", "The lowest plasmon is taken as the first energy at which ε₁ rises through zero with an ε₂ under 2, or under 5 if that zero is sharp. The strongest peak of energy loss can lie far higher. Over 8 eV ε₁ often grazes zero, so the plasmon can be many eV wide, and another zero could have counted. Its energy hasn't been tested against measurement."], "values": {"unscreened_plasma_energy_of_free_electrons_eV": 4.26, "least_unscreened_plasma_energy_over_polarisations_eV": 3.19, "polarisation_of_plasmon_and_onset": "in the direction in which the crystal conducts best", "lowest_plasmon_eV": 8.81, "interband_onset_eV": null, "reflectance_percent": {"450 nm": 48, "550 nm": 51, "633 nm": 50, "650 nm": 50}, "permittivity_at_633_nm": {"ε1": -3.1, "ε2": 11}, "interband_ε2": {"0.5 eV": 47, "0.75 eV": 32, "1 eV": 24, "1.25 eV": 19, "1.5 eV": 12, "2 eV": 11, "3 eV": 5.6, "5 eV": 4.5}, "plasmonic_quality_−ε1/ε2_at_633_nm": 0.28, "colour_CIELAB": {"L*": 77, "a*": -3, "b*": 3, "C*": 4}, "sunlight_absorbed_by_an_opaque_piece_percent": 40, "daylight_through_a_10_nm_film_percent": 39, "width_of_hyperbolic_range_eV": 0.0, "absorption_of_a_small_sphere_in_water_um2_per_um3": {"400 to 700 nm": 31, "700 to 1350 nm": 8.0}, "mean_interband_ε2_from_800_to_2500_nm": 25}, "structure": {"cell": {"a": 5.827, "b": 4.29, "c": 8.256, "beta": 109.31}, "sites": [["Ca", "2e", 0.1974, 0.25, 0.4224], ["Ca", "2e", 0.7296, 0.25, 0.9343], ["Pt", "2e", 0.1619, 0.25, 0.7806], ["Zn", "2e", 0.6462, 0.25, 0.2798]], "relaxed_in": "r²SCAN", "starting_structure": "a calculated one from the Open Quantum Materials Database"}, "ground_state": {"method": "r²SCAN", "program": "dft", "energy_above_hull_meV_per_atom": 0, "magnetic_order": "none"}, "notes_on_the_results": {"notes": ["The free electrons' plasma energy is 4.26 eV (5.4 along b, 3.9 at 44° from c and 3.2 at 25° from a). The plasmon is given for light polarised in the direction in which the crystal conducts best. With the transitions between bands, the lowest plasmon lies at 8.81 eV, where that polarisation's ε₁ rises through zero and ε₂, with the free electrons' part, is 1.4.", "For light polarised in the direction in which the crystal conducts best, the ε₂ of the transitions between bands is already over 1 at 0.3 eV, the lowest energy that is looked at, so no onset is given. A clear window, in which it stays under 1 just above the plasmon, is looked for only where the plasmon lies under 5 eV.", "At 633 nm, by axis, ε is −6.4 + 13i along b, −2.0 + 7.7i perpendicular to the ab plane and −0.90 + 13i along a. Depending on the polarisation, the reflectance runs from 44 to 59%, a contrast of 15 points.", "The absorption of a small sphere of it in water has no strong, clear peak between 0.5 and 5 eV, but rises to 102 μm² per μm³ by 5 eV. The sphere's plasmon needs ε₁ near −3.5 and a small ε₂.", "From 2.87 eV to 4.45 eV, ε₁ is negative for one polarisation and positive for another, and that is the widest of several such stretches. But to count as hyperbolic it has to be larger in size than ε₂ in both, and no such range is 0.05 eV wide. Within that stretch it comes nearest at 3.08 eV, where ε is −3.5 + 6.3i along b and 2.4 + 4.9i at 45° from c."]}, "run_times": {"this_property": ["r²SCAN single point with independent-particle optics (8 atoms, 324 k-points, 85 empty bands, k·p interpolation between the k-points): 40 min on 4 vCPUs (AMD EPYC)."]}}